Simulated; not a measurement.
{"formula": "K6Si2O7", "space_group": "P2_1/c", "property": "point defect", "of": {"defect": "C on O's site", "site": ["O", "2a", 0, 0, 0]}, "method": {"name": "DD-RSH-CAM supercell at one k-point, with the atoms held where r²SCAN left them after a search in PBEsol, and corrected for its size", "program": "VASP 6.6.1, with our DFT code for the band gap and the permittivities, and pydefect 0.10.1 for the correction", "known_error": "Four deep acceptors' levels were 0.4 to 1.2 eV deeper than measured."}, "notes": ["Each charge's spin was chosen at a k-point that splits degenerate levels, and in PBEsol unless another came close there, so a higher one may be the true one. Only the nearest neighbours are listed, so longer bonds may be left out.", "The remaining notes are on the crystal's structure and ground state.", "The gap in r²SCAN is typically 20 to 30% too narrow, by our tests."], "caution": "Some of these results are doubtful; see the notes after them.", "values": {"host_band_gap_eV": 7.94, "stable_charges": [2, 1, 0, -1, -2], "transition_levels": [{"charges": "+2/+1", "above_valence_band_eV": 2.35, "below_conduction_band_eV": 5.59}, {"charges": "+1/0", "above_valence_band_eV": 3.53, "below_conduction_band_eV": 4.41}, {"charges": "0/-1", "above_valence_band_eV": 5.71, "below_conduction_band_eV": 2.22}, {"charges": "-1/-2", "above_valence_band_eV": 7.12, "below_conduction_band_eV": 0.82}]}, "structure": {"cell": {"a": 6.436, "b": 8.87, "c": 10.855, "beta": 124.88}, "sites": [["K", "4e", 0.1028, 0.2179, 0.2224], ["K", "4e", 0.2931, 0.5262, 0.0454], ["K", "4e", 0.4708, 0.149, 0.0857], ["Si", "4e", 0.174, 0.636, 0.6263], ["O", "2a", 0, 0, 0], ["O", "4e", 0.0054, 0.2147, 0.4346], ["O", "4e", 0.2391, 0.5818, 0.7878], ["O", "4e", 0.4279, 0.6589, 0.6287]], "relaxed_in": "r²SCAN", "starting_structure": "a measured one from the Crystallography Open Database"}, "ground_state": {"method": "r²SCAN", "program": "our DFT code", "energy_above_hull_meV_per_atom": 0, "magnetic_order": "none"}, "notes_on_the_results": {"notes": ["Charges from +2 to −2 were calculated, in a supercell of 60 atoms whose images lie 10.9 Å apart. There, at one mean-value k-point, away from Γ, VASP relaxed 18 defect structures with PBEsol, and then, with r²SCAN, the best at each charge that the defect held. A relaxation stops, often at its first step in the second functional, once it is predicted to gain under 4 meV more in the first or 8 meV in the second, and that gain is counted. One that runs out of steps may have up to 50 meV left. The size correction (after Kumagai and Oba) uses a static permittivity of 6.3 to 7.8 by axis. Of three sites it is on the one that is lowest at a charge of −2, by 0.95 and 1.61 eV in PBEsol. Its other charges were started only there, and on another site its levels may differ. Of the four sites that O has, only three were calculated.", "VASP then ran DD-RSH-CAM on five of the defect's structures and on the perfect cell, with the atoms held. Those are the states that were stable in r²SCAN or might become so, and the hybrid hasn't tested any other charge. The valence-band top is the perfect cell's highest level, moved by r²SCAN's step from its k-point to the true top, and the gap of 7.9 eV is DD-RSH-CAM's by our DFT code. DD-RSH-CAM's share of exact exchange falls from 100% at short range to 41% at long range, which is the inverse of the crystal's electronic permittivity, and is half way between at 0.4 Å.", "As the Fermi level rises through the gap, the defect's charge goes from +2 to +1, then 0, then −1, then −2. (+2/+1) lies 2.35 eV above the valence-band top and 5.59 eV below the conduction-band bottom. (+1/0) lies 3.53 eV above the valence-band top and 4.41 eV below the conduction-band bottom. (0/−1) lies 5.71 eV above the valence-band top and 2.22 eV below the conduction-band bottom. (−1/−2) lies 7.12 eV above the valence-band top and 0.82 eV below the conduction-band bottom.", "Counting from the valence-band top, the study from r²SCAN's energies, in HSE06's gap of 5.3 eV, has (+2/+1) at 0.58 eV; (+1/0) at 1.61 eV; (0/−1) at 3.64 eV; (−1/−2) at 4.99 eV. That puts (+2/+1) 4.67 eV, (+1/0) 3.65 eV, (0/−1) 1.62 eV and (−1/−2) 0.26 eV below HSE06's conduction-band bottom.", "At a charge of −2, it has 2 Si at 1.75 Å, where O had 2 Si at 1.68 Å. At a charge of −1, with one unpaired electron and 62% of the atoms' spin on one C, it has 2 Si at 1.79 Å, where O had 2 Si at 1.68 Å. At a charge of 0, with two unpaired electrons and 66% of the atoms' spin on one C, it has 2 Si at 1.82 Å, where O had 2 Si at 1.68 Å. At a charge of +1, with one unpaired electron and 65% of the atoms' spin on one C, it has 1 O at 1.50 Å and 1 Si at 1.78 Å, where O had 2 Si at 1.68 Å (of which 1 Si is now 1.89 Å away), and lies 0.3 Å off the site, and one O atom has moved 1.0 Å towards the defect's site. At a charge of +2, it has 1 O at 1.33 Å and 1 Si at 1.81 Å, where O had 2 Si at 1.68 Å (of which 1 Si is now 1.91 Å away), and lies 0.3 Å off the site, and one O atom has moved 1.2 Å towards the defect's site.", "At a charge of +2, DD-RSH-CAM leaves a force of 1.9 eV/Å, net of any in the perfect cell, on an atom, so that state might gain up to some tenths of an eV by relaxing.", "In the study in r²SCAN, the last hole at a charge of +2 is bound hardly more deeply, if at all, than one that traps itself in the perfect crystal, which gains 0.83 eV with its self-interaction avoided. So it may belong or pass to the host, and that charge may not be stable. In our tests on nine oxides of Zn, Cd or main-group metals, DD-RSH-CAM's gap was always wider than the measured one, by 0.7 eV on average. So this gap may be too wide, and levels may lie nearer one edge or both than is given."]}, "run_times": {"this_property": ["Our DFT code, r²SCAN DFPT permittivity and Born charges with their ground state (30 atoms, 24 k-points, further k-points of its own for the field's response): 2.4 min on 4 vCPUs (Intel Xeon Platinum 8259CL).", "Our DFT code, RPA@r²SCAN dielectric matrix at one q-point with its ground state (30 atoms, 2 k-points, 2,121 empty bands, 100 eV screening cutoff): 1.8 min on 16 vCPUs (AMD EPYC).", "Our DFT code, DD-RSH-CAM single point (30 atoms, 12 k-points): 96 s on 16 vCPUs (Intel Xeon 6975P-C).", "Our DFT code, r²SCAN single point (30 atoms, 24 k-points): 13 s on 4 vCPUs (AMD EPYC).", "Our DFT code, HSE06 single point (30 atoms, 12 k-points): 91 s on 16 vCPUs (AMD EPYC).", "Our DFT code, r²SCAN single point with band energies (30 atoms, 40 k-points, bands at 4 k-points): 10 s on 16 vCPUs (AMD EPYC).", "Our DFT code, r²SCAN DFPT Γ-point phonons, permittivity and Born charges with their ground state (30 atoms, 24 k-points, further k-points of its own for the field's response): 84 s on 16 vCPUs (AMD EPYC).", "pydefect, finite-size charge corrections, 20 runs: 2 to 3 s each on 4 vCPUs, summing to 43 s.", "Its runs, timed or not, include those on the perfect crystal, and the semilocal search for the defect's structures."]}}